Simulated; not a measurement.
{"formula": "Rb2In2SnO6", "space_group": "C2/m", "property": "relaxed structure and formation energy", "method": {"name": "r²SCAN", "program": "dft", "known_error": "On oxides and halides in our tests, it missed measured formation enthalpies by 0.07 eV per atom and volumes by 1% on average. Its competing phases and elements may have used any of our builds. Put on one zero, their energies agreed within 0.13 meV per atom in nine of ten, but about one magnetic run in fifty ended in another state."}, "notes": ["A learned potential took the relaxation's first steps, and DFT finished it. No distortion of lower symmetry was looked for, except any that an order of spins or orbitals brings, so the crystal may be unstable against one.", "The values with spin–orbit coupling rest on a further run, with no atom moved. All the others leave it out.", "The hull is built from a list of measured and predicted phases of these elements, in the same method. Most of those were relaxed by a learned potential and then loosely by DFT, which in a few left the potential's cell as it was.", "A label such as O1 counts that element's sites, in the structure's order.", "Our list of phases has no other structure of this formula, so none was compared.", "The gap in r²SCAN is typically 20 to 30% too narrow, by our tests."], "structure": {"cell": {"a": 5.651, "b": 9.738, "c": 6.855, "beta": 106.56}, "sites": [["Rb", "4g", 0, 0.169, 0], ["In", "4h", 0, 0.3345, 0.5], ["Sn", "2c", 0, 0, 0.5], ["O", "4i", 0.2601, 0, 0.3348], ["O", "8j", 0.2156, 0.1609, 0.6661]], "relaxed_in": "r²SCAN", "before_relaxation": {"source": "a guess, made by putting other elements into another crystal's structure, and relaxing or resizing it with learned potentials", "space_group": "C2/m", "cell": {"a": 5.646, "b": 9.723, "c": 6.874, "beta": 106.51}, "sites": [["Rb", "4g", 0, 0.1689, 0], ["In", "4h", 0, 0.3346, 0.5], ["Sn", "2c", 0, 0, 0.5], ["O", "4i", 0.2595, 0, 0.3345], ["O", "8j", 0.2156, 0.1609, 0.6661]]}}, "values": {"formation_energy_eV_per_atom": -1.825, "energy_above_hull_meV_per_atom": 0, "cohesive_energy_eV_per_atom": 4.24, "band_gap_eV": 2.86, "gap_is_direct": false, "least_direct_gap_eV": 2.93, "density_g_per_cm3": 5.65, "volume_Å3_per_atom": 16.43, "magnetic_order": "none", "formation_energy_with_spin_orbit_eV_per_atom": -1.821, "band_gap_with_spin_orbit_eV": 2.86, "least_direct_gap_with_spin_orbit_eV": 2.93, "dimensions_of_bonding": 3, "is_polar": false, "nearest_neighbours_Å": {"Sn–O": 2.1, "In–O": 2.2, "Rb–O": 2.87}, "neighbours": {"Rb": "6 O (2 at 2.87, 2 at 2.88 and 2 at 2.91 Å)", "In": "6 O (4 at 2.20 and 2 at 2.22 Å) [InO₆ octahedron, angles 80 to 99°]", "Sn": "6 O (2 at 2.10 and 4 at 2.11 Å) [SnO₆ octahedron, angles 84 to 96°]", "O1": "1 Sn at 2.10 Å, 2 In at 2.20 Å and 2 Rb at 2.87 Å", "O2": "1 Sn at 2.11 Å, 2 In at 2.20 and 2.22 Å and 2 Rb at 2.88 and 2.91 Å"}, "shortest_distances_of_other_pairs_Å": {"In–In": 3.22, "Rb–Rb": 3.24, "In–Sn": 3.25, "Rb–In": 3.77, "Rb–Sn": 3.8}, "lowest_mixture_of_other_formulas": [{"formula": "Rb3In3SnO8", "space_group": "R-3m", "share_of_atoms": 0.779, "formation_energy_eV_per_atom": -1.801, "structure_is_by_analogy": true}, {"formula": "Rb2Sn3O7", "space_group": "Pnma", "share_of_atoms": 0.156, "formation_energy_eV_per_atom": -1.851, "structure_is_from": "the Materials Project"}, {"formula": "In2O3", "space_group": "Ia-3", "share_of_atoms": 0.065, "formation_energy_eV_per_atom": -1.851, "structure_is_from": "the Materials Project"}], "energy_above_that_mixture_meV_per_atom": -13}, "notes_on_the_results": {"notes": ["Through its 6 O, In shares edges with 3 In and 3 Sn. Through its 6 O, Sn shares edges with 6 In. That count leaves out Rb.", "The formation energy is relative to bcc Rb, tetragonal In, grey Sn and O₂ molecules.", "The relaxed crystal is itself among the listed phases, one built by analogy with a form of K₂In₂SnO₆.", "No moments survive from a start with parallel spins.", "The band gap is indirect, from a point near k = (0.29, 1, −0.26) to Γ. The least direct gap lies at Γ. Here k is in the reciprocal axes of the conventional cell."]}, "run_times": {"relaxation_and_ground_state": ["The learned potential PET-MAD, first guess at the structure, which DFT may not use (11 atoms): 14 s on 4 vCPUs (AMD EPYC).", "r²SCAN single point, 3 runs (11 atoms): from 10 s (32 k-points) to 28 s (245 k-points) on 4 vCPUs (Intel Xeon), summing to 58 s.", "r²SCAN relaxation (11 atoms, 48 k-points, 4 steps): 15 s on 4 vCPUs (Intel Xeon).", "r²SCAN single point with band energies (11 atoms, 48 k-points, bands at 105 k-points): 8 s on 16 vCPUs (Intel Xeon).", "r²SCAN single point with band energies (11 atoms, 48 k-points, bands at 25 k-points): 11 s on 4 vCPUs (Intel Xeon).", "r²SCAN+SOC single point with band energies (11 atoms, 32 k-points, bands at 12 k-points): 10 s on 16 vCPUs (Intel Xeon).", "Together these used 11 vCPU-minutes."]}}